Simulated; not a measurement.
{"formula": "Ba2Sr6RhPd", "space_group": "Fm-3m", "property": "magnetic moments under pressure", "method": {"name": "r²SCAN, from cells of slightly less and more volume with the shape and atoms relaxed, at 0 K", "program": "dft", "known_error": "In our tests of r²SCAN on three strongly magnetic metals, the net moment's fall with pressure was within 12% of the measured one in two of them, but three times too small in YFe₂, and in 29 crystals whose d ln m/d ln V was 1 or more, another meta-GGA found no magnetic order in half, and typically differed by a factor of two in the rest."}, "notes": ["The remaining notes are on the crystal's structure and ground state.", "r²SCAN can give a metal moments that are too large, or that the real one lacks, and can choose the wrong order."], "caution": "Some of these results are doubtful; see the notes after them.", "structure": {"cell": {"a": 12.216}, "sites": [["Ba", "8c", 0.25, 0.25, 0.25], ["Sr", "24e", 0.2459, 0, 0], ["Rh", "4a", 0, 0, 0], ["Pd", "4b", 0.5, 0.5, 0.5]], "relaxed_in": "r²SCAN", "starting_structure": "a calculated one from the Alexandria database"}, "values": {"log_moment_slope_with_log_volume": null, "hydrostatic_bulk_modulus_GPa": 19.5}, "ground_state": {"method": "r²SCAN", "program": "dft", "energy_above_hull_meV_per_atom": 42, "magnetic_order": "ferromagnetic", "kind_of_order_is_decided_in_this_method": false}, "notes_on_the_results": {"notes": ["With 2% less and more volume (steps of 0.02 in ln V), and the shape and atoms relaxed, in the same magnetic order, the pressure changes by +0.40 and −0.38 GPa, which is a bulk modulus of 19.5 GPa.", "The integral of the spin density's size, which is 0.28 μB per atom, changes by −2.28% when squeezed and by +1.30% when stretched. Those make no single slope, as where the spin state changes. The squeezed side alone gives a d ln m/d ln V of 1.14 and the stretched side 0.65, and neither counts as a result.", "The remaining notes are on the crystal's structure and ground state.", "The magnetic order is undecided, since a rougher run with opposed spins, which are slight within the atomic spheres, ended near or below parallel spins and wasn't followed up."]}, "run_times": {"this_property": ["r²SCAN relaxation in a fixed cell, 3 runs (10 atoms, 6×6×6 k-mesh, spin-polarised): from 12 s (3 steps) to 49 s (2 steps) on 16 vCPUs, summing to 98 s."]}}